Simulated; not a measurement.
{"formula": "Sr2Rh3PtGe4", "space_group": "P-4m2", "property": "plasma frequency and Fermi velocity", "method": {"name": "r²SCAN", "program": "The DFT code and BoltzTraP2 26.3.1", "known_error": "In our tests on 28 metals, its plasma frequencies missed the measured ones by 13% in the median and were mostly too high, most of all in the magnets Fe and FeSn, at 1.7 and 2.6 times the measured."}, "notes": ["BoltzTraP2 interpolated the bands from 680 irreducible k-points. The sums over the Fermi surface are at 300 K, without spin–orbit coupling. The plasma frequency is Drude's, unscreened. All electrons are taken to have one mean free path λ, which isn't calculated. Correlations that make electrons heavier are left out."], "structure": {"cell": {"a": 4.278, "c": 10.323}, "sites": [["Sr", "2g", 0, 0.5, 0.2543], ["Rh", "1a", 0, 0, 0], ["Rh", "2g", 0, 0.5, 0.6244], ["Pt", "1b", 0.5, 0.5, 0], ["Ge", "1c", 0.5, 0.5, 0.5], ["Ge", "1d", 0, 0, 0.5], ["Ge", "2g", 0, 0.5, 0.8692]], "relaxed_in": "r²SCAN", "starting_structure": "a calculated one from the Alexandria database"}, "values": {"plasma_frequency_eV": 3.76, "rms_fermi_velocity_1e5_m_per_s": 3.68, "resistivity_times_mean_free_path_1e-16_ohm_m2": 14.5, "lowest_plasma_frequency_eV": 2.21, "highest_plasma_frequency_eV": 4.33, "resistivity_times_mean_free_path_along_best_axis_1e-16_ohm_m2": 11.1, "resistivity_times_mean_free_path_along_worst_axis_1e-16_ohm_m2": 36.3}, "ground_state": {"method": "r²SCAN", "program": "dft", "energy_above_hull_meV_per_atom": 98, "magnetic_order": "none"}, "notes_on_the_results": {"notes": ["The plasma frequency is 4.33 eV in the ab plane and 2.21 along c, with a root mean square of 3.76. On their own k-mesh, these sums have 0.75 states per eV and atom at the Fermi level.", "The resistivity times λ is 11.1 × 10⁻¹⁶ Ω m² in the ab plane and 36.3 along c, with a harmonic mean of 14.5."]}, "run_times": {"this_property": ["r²SCAN single point with band energies (10 atoms, 256 k-points, bands at 50 k-points): 55 s on 4 vCPUs (Intel Xeon).", "r²SCAN single point with band energies, 6 runs (10 atoms, 256 k-points): from 18 s to 63 s (both of those: bands at 320 k-points) on 16 vCPUs, summing to 3.5 min.", "BoltzTraP2, band interpolation and Boltzmann transport, 4 runs (10 atoms, 9 bands): from 3 s (50 irreducible k-points) to 7 s (680 irreducible k-points) on 4 vCPUs (Intel Xeon), summing to 19 s.", "Together these used 60 vCPU-minutes."]}}